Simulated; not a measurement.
{"formula": "Y3CoSn2", "space_group": "Pnma", "property": "relaxed structure and formation energy", "method": {"name": "r²SCAN", "program": "dft", "known_error": "On magnetic metals in our tests, it missed measured formation enthalpies by 0.08 eV per atom and volumes by 2% on average. Its competing phases and elements may have used any of our builds. Put on one zero, their energies agreed within 0.13 meV per atom in nine of ten, but about one magnetic run in fifty ended in another state."}, "notes": ["A learned potential took the relaxation's first steps, and DFT finished it. No distortion of lower symmetry was looked for, except any that an order of spins or orbitals brings, so the crystal may be unstable against one.", "The values with spin–orbit coupling rest on a further run, with no atom moved and the spins started along c. All the others leave it out.", "The hull is built from a list of measured and predicted phases of these elements, in the same method. Most of those were relaxed by a learned potential and then loosely by DFT, which in a few left the potential's cell as it was.", "In our tests the cohesive energies of 22 transition metals missed by 0.4 eV per atom on average, and a compound carries its elements' errors in proportion.", "The states at the Fermi level are averaged over about 0.1 eV.", "A label such as Y1 counts that element's sites, in the structure's order.", "The formation energy is relative to hcp Y (ferromagnetic in r²SCAN, unlike the real metal; the moments lower that metal by about 40 meV per Y atom), ferromagnetic fcc Co (lower in r²SCAN than its usual form) and grey Sn.", "Our list of phases has no other structure of this formula, so none was compared.", "r²SCAN puts the magnetic metals Cr, Fe and Co too low in energy beside many of their compounds, so one that has been made can seem unstable, most of all where that element is among its competing phases. In our tests, the formation energies of CoSb, Co₂P, Zr₂Co, HfCo₂, FeGe, FeSi and Cr₃Si lay about 0.1 to 0.2 eV per atom above measured ones, but those of Pt's alloys with Cr or Fe (CrPt₃, FePt, FePt₃ and Fe₃Pt) lay about as far below. r²SCAN puts grey tin, the reference for Sn, about 0.1 eV per atom too far below white tin, the metal (against the real difference in Mehl et al., arXiv:2010.07168). So a metal's formation energy can be about 0.1 eV too high for each Sn atom, as our fit to measured intermetallics also finds, with a wide scatter. That changes its energy above the hull only where elemental Sn is a competing phase.", "r²SCAN can give a metal moments that are too large, or that the real one lacks, and can choose the wrong order."], "values": {"formation_energy_eV_per_atom": -0.659, "energy_above_hull_meV_per_atom": 71, "cohesive_energy_eV_per_atom": 4.59, "band_gap_eV": 0.0, "states_at_fermi_level_per_eV_per_atom": 0.53, "unenhanced_sommerfeld_coefficient_mJ_per_K2_per_mol_of_atoms": 1.25, "density_g_per_cm3": 6.11, "volume_Å3_per_atom": 25.52, "magnetic_order": "ferrimagnetic", "kind_of_order_is_decided_in_this_method": true, "net_moment_μB_per_formula_unit": 0.35, "formation_energy_with_spin_orbit_eV_per_atom": -0.661, "band_gap_with_spin_orbit_eV": 0.0, "states_at_fermi_level_with_spin_orbit_per_eV_per_atom": 0.52, "dimensions_of_bonding": 3, "is_polar": false, "nearest_neighbours_Å": {"Co–Sn": 2.64, "Y–Co": 2.93}, "neighbours": {"Y1": "1 Co at 2.93 Å and 5 Sn (2 at 3.11, 2 at 3.16 and 1 at 3.27 Å)", "Y2": "2 Co at 2.93 Å, 5 Sn at 3.14 to 3.54 Å and 3 Y (1 at 3.44 and 2 at 3.74 Å)", "Y3": "3 Co (2 at 3.03 and 1 at 3.16 Å), 5 Sn (2 at 3.08, 1 at 3.10 and 2 at 3.22 Å) and 3 Y (1 at 3.44 and 2 at 3.74 Å)", "Co": "3 Sn (1 at 2.64 and 2 at 2.73 Å) and 6 Y (3 at 2.93, 2 at 3.03 and 1 at 3.16 Å)", "Sn1": "1 Co at 2.64 Å and 8 Y at 3.16 to 3.54 Å", "Sn2": "2 Co at 2.73 Å (108° apart) and 7 Y at 3.08 to 3.21 Å"}, "lowest_mixture_of_other_formulas": [{"formula": "Y4Sn3", "space_group": "I-43d", "share_of_atoms": 0.495, "formation_energy_eV_per_atom": -0.887, "structure_is_by_analogy": true}, {"formula": "Y5Sn3", "space_group": "P6_3/mcm", "share_of_atoms": 0.323, "formation_energy_eV_per_atom": -0.866, "structure_is_from": "the Materials Project"}, {"formula": "YCo11", "space_group": "I4_1/amd", "share_of_atoms": 0.182, "formation_energy_eV_per_atom": -0.06, "structure_is_from": "our own calculations"}], "energy_above_that_mixture_meV_per_atom": 71}, "structure": {"cell": {"a": 12.101, "b": 4.422, "c": 11.447}, "sites": [["Y", "4c", 0.0516, 0.25, 0.1339], ["Y", "4c", 0.2334, 0.25, 0.7974], ["Y", "4c", 0.373, 0.25, 0.0588], ["Co", "4c", 0.1271, 0.25, 0.3774], ["Sn", "4c", 0.3123, 0.25, 0.4996], ["Sn", "4c", 0.4923, 0.25, 0.8187]], "relaxed_in": "r²SCAN", "before_relaxation": {"source": "a calculated one from the Alexandria database", "space_group": "Pnma", "cell": {"a": 12.195, "b": 4.316, "c": 11.592}, "sites": [["Y", "4c", 0.054, 0.25, 0.1312], ["Y", "4c", 0.2373, 0.25, 0.79], ["Y", "4c", 0.3777, 0.25, 0.0487], ["Co", "4c", 0.1289, 0.25, 0.3671], ["Sn", "4c", 0.31, 0.25, 0.494], ["Sn", "4c", 0.4942, 0.25, 0.8137]]}}, "notes_on_the_results": {"notes": ["The relaxed crystal is itself among the listed phases, one from Alexandria."]}, "run_times": {"relaxation_and_ground_state": ["The learned potential PET-OMat, first guess at the structure, which DFT may not use (24 atoms): 12 s on 4 vCPUs (AMD EPYC).", "r²SCAN single point (24 atoms, 20 k-points, spin-polarised): 71 s on 4 vCPUs (Intel Xeon).", "r²SCAN single point, 17 runs: from 11 s (24 atoms, 72 k-points, light settings) to 6.8 min (96 atoms, 16 k-points, spin-polarised, light settings) on 16 vCPUs, summing to 28 min.", "r²SCAN relaxation (24 atoms, 84 k-points, spin-polarised, 5 steps): 2.6 min on 16 vCPUs (Intel Xeon).", "r²SCAN single point with band energies (24 atoms, 160 k-points, bands at 94 k-points, spin-polarised): 2.1 min on 16 vCPUs (Intel Xeon).", "r²SCAN single point with density of states (24 atoms, 32 k-points, 256-point k-mesh for the density of states, spin-polarised): 78 s on 16 vCPUs (Intel Xeon).", "r²SCAN+SOC single point with density of states (24 atoms, 32 k-points, 256-point k-mesh for the density of states): 3.1 min on 16 vCPUs (Intel Xeon).", "Together these used 9.9 vCPU-hours."]}}